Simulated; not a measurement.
{"material": "amorphous Si₅₃H₂₆N₁₁C₁₀ at 2.254 g/cm³", "nominal_atomic_percent": {"C": 10.0, "H": 26.0, "N": 11.0, "Si": 53.0}, "how_its_cells_were_made": "Learned potentials (NEPs) cooled 6 melts of about 120 atoms (starting temperature 3100 to 3600 K) at 6.7 to 31 K/ps, at the stated density. Of several coolings of each, the amorphous one of lowest energy was annealed by the learned potential PET-MAD. The amorphous ones were 5 from NEP89 and 1 from the NEP fitted to PBEsol. VASP, in r²SCAN+rVV10 without spin, then relaxed each glass's atoms at 0 K. Springs hindered gas molecules from forming while it was hot. The density is an input. So fast a quench leaves far more dangling bonds than a real film has, and the composition may really crystallise or unmix.", "caution": "Some of these results are doubtful; see the notes after them.", "cells": 6, "density": {"method": "It's an input.", "g_per_cm3": 2.25}, "pressure": {"method": "The static pressure at that density, in r²SCAN+rVV10 by our DFT code.", "known_error": "It was within 1.5 GPa of VASP's in 19 films. It depends on the quench, and isn't a prediction of a deposited film's stress.", "gpa": 1.3}, "thermal_conductivity": {"method": "Calculated by the harmonic theory of Allen and Feldman, in r²SCAN+rVV10 without spin, by our plane-wave PAW DFT code. That relaxed each cell's atoms again at its volume, to 0.003 eV/Å, and found its force constants by perturbation theory, at 500 eV and the k-point (¼, ¼, ¼). They were interpolated to 4×4×4 wavevectors, with the long-ranged forces of the Born charges. Those forces are left out in cells 1, 2, 5 and 6, and the levels there are smeared by 0.05 eV. A mode's diffusivity sums its couplings to the others by the heat flux, and we gave that sum's delta function a Gaussian's standard deviation of 1.2 to 1.4 meV, which is four spacings of the lower half of the modes. The modes have Bose–Einstein statistics, and the structure is frozen at every temperature. Anharmonicity, the long free paths of sound waves, any electrons' heat and a film's interfaces are left out.", "known_error": "It failed its check, and can read far too low. For 17 films of silicon nitride, silicon and carbon at room temperature, it gave a median 0.7 of the measured value, and 0.4 to 1.0 for eight in ten. It told them apart no better than one constant does. Hydrogenated silicon came out at a third of the measured value, and a bulk diamond-like carbon at under a tenth. Three carbon films read 0.8 to 1.5 at room temperature, and 0.4 to 0.9 at 100 K.", "numerical_tests": "In tests on ten networks' cells, more k-points moved the value at 300 K by 1% or less, and the Born charges' forces by up to 3%. Twice the atoms raised silicon's by 11%. VASP's force constants, with our own sum, agreed within about 1% in one cell.", "cautions": ["Some of these results are doubtful; see the notes after them."], "at_300_k_w_per_m_k": 0.662, "its_standard_error_over_the_cells": 0.02, "by_cell_at_300_k_w_per_m_k": {"1": 0.677, "2": 0.659, "3": 0.648, "4": 0.721, "5": 0.602, "6": 0.667}, "thermal_diffusivity_at_300_k_mm2_per_s": 0.36, "by_temperature_w_per_m_k": {"100 K": 0.366, "150 K": 0.496, "200 K": 0.577, "250 K": 0.628, "300 K": 0.662, "400 K": 0.703, "500 K": 0.725, "600 K": 0.738}, "notes_on_the_results": {"cautions": ["In cells 1, 3, 4 and 5, halving or doubling the Gaussian changes the value at 100 K by 11 to 17%.", "Cell 6: Its response to a field was very uneven, or off by over 10% by the program's estimate, so it was run again without the field."]}}, "minimum_thermal_conductivity": {"method": "Cahill and Pohl's formula, for comparison, with the speeds of sound from Voigt's averages of VASP's r²SCAN+rVV10 elastic constants. For those a learned potential proposed how the ions follow a strain.", "known_error": "For 17 films, the value at 300 K was a median 0.75 of the measured one, and 0.55 to 1.5 for eight in ten. It told them apart no better than one constant does.", "longitudinal_and_transverse_speeds_km_per_s": [7.69, 4.4], "at_300_k_w_per_m_k": 1.3, "at_high_temperature_w_per_m_k": 1.6}, "thermodynamics": {"method": "Our harmonic sums over the same r²SCAN+rVV10 modes of our DFT code, at constant volume.", "known_error": "They weren't checked against measurements. They leave out anharmonicity, expansion, the glass transition and the configurational entropy.", "heat_capacity_j_per_g_k": {"100 K": 0.281, "150 K": 0.457, "200 K": 0.604, "250 K": 0.722, "300 K": 0.816, "400 K": 0.952, "500 K": 1.04, "600 K": 1.11}, "vibrational_entropy_at_300_k_j_per_k_and_mole_of_atoms": 13.3, "zero_point_energy_mev_per_atom": 129.0}, "vibrations": {"method": "Our sums over the same harmonic r²SCAN+rVV10 modes and Allen–Feldman diffusivities of our DFT code, with the cells pooled. A participation ratio is 1 where all atoms share a mode's energy equally.", "known_error": "They weren't checked against measurements. In four cells of various glasses, VASP's wavenumbers agreed within about 5 cm⁻¹ (root mean square). So small a cell describes the lowest band poorly, and overstates a localised mode's participation ratio.", "columns": ["per cent of the modes", "their mean diffusivity in mm²/s", "per cent of the conductivity at 300 K", "their mean participation ratio at Γ", "per cent of the infrared intensity at Γ, by the Born charges of cells 3 and 4"], "by_wavenumber_per_cm": {"0 to 200": [17.5, 0.66, 53.0, 0.35, 0.7], "200 to 400": [23.7, 0.377, 36.0, 0.37, 2.9], "400 to 600": [20.8, 0.137, 9.1, 0.23, 7.5], "600 to 800": [11.7, 0.053, 1.2, 0.1, 35.8], "800 to 1000": [10.0, 0.055, 0.7, 0.09, 36.7], "1000 to 1200": [3.1, 0.009, 0.0, 0.04, 2.6], "1200 to 1400": [2.2, 0.005, 0.0, 0.04, 0.4], "1400 to 1600": [2.4, 0.007, 0.0, 0.04, 2.6], "1600 to 1800": [0.1, 0.02, 0.0, 0.01, 3.8], "1800 to 2000": [0.1, 0.0, 0.0, 0.01, 0.0], "2000 to 2200": [2.1, 0.002, 0.0, 0.01, 4.8], "2200 to 2400": [1.4, 0.001, 0.0, 0.01, 2.0], "2800 to 3000": [0.9, 0.0, 0.0, 0.01, 0.0], "3000 to 3200": [3.8, 0.002, 0.0, 0.02, 0.2], "3200 to 3400": [0.1, 0.0, 0.0, 0.01, 0.1]}}, "notes_on_the_results": {"caution": ["Some or all of this glass's cells have partly unmixed, into domains about as wide as a cell. So the values can depend on the cell's size, and needn't be a uniform glass's."]}, "run_times": ["r²SCAN+rVV10 relaxation, perturbation theory and Allen–Feldman sums in our DFT code, 4 runs (119 to 123 atoms): 684 to 1,359 s each on 16 vCPUs (AMD EPYC).", "r²SCAN+rVV10 relaxation, perturbation theory with a field and Allen–Feldman sums in our DFT code, 3 runs (119 to 120 atoms): 818 to 936 s each on 16 vCPUs (AMD EPYC)."]}